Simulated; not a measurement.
{"formula": "HoNiGe3", "space_group": "Cmmm", "property": "phonon-limited electrical resistivity", "method": {"name": "Harmonic phonons and their coupling to the electrons by linear response in r²SCAN, without spin–orbit coupling, and then the Boltzmann equation, whose result our own script scales to the converged plasma energy", "program": "our DFT code", "known_error": "In our tests it gave 0.35 to 1.6 times the measured resistivities of 37 compounds, and typically 0.85 times, but no crystal in those tests has 4f moments."}, "notes": ["The mesh of phonons stands for a supercell 12 Å wide. The electrons' smearing of 0.4 eV, with which the phonons were calculated, can hide a weak charge-density wave. For the sums over the Fermi surface, the phonons and their coupling were interpolated onto a much denser mesh.", "The resistivity that is given without an axis is the inverse of the conductivity's mean over directions, the mean free path is a mean too, and the plasma energy a root mean square.", "The 4f moments of Ho, which would scatter the carriers too, are left out.", "In our tests on 20 superconductors, λ in r²SCAN was typically 1.5 times the value inferred from experiment.", "The remaining notes are on the crystal's structure and ground state.", "Ho is calculated as trivalent, with its 4f electrons held in the core, so their moment and levels are left out. Its PAW file is pslibrary's, regenerated with an added f projector that was set by agreement with VASP."], "caution": "Some of these results are doubtful; see the notes after them.", "structure": {"cell": {"a": 4.059, "b": 21.426, "c": 4.055}, "sites": [["Ho", "4i", 0, 0.1684, 0], ["Ni", "4j", 0, 0.3894, 0.5], ["Ge", "4i", 0, 0.4427, 0], ["Ge", "4j", 0, 0.0575, 0.5], ["Ge", "4j", 0, 0.2834, 0.5]], "relaxed_in": "r²SCAN", "starting_structure": "a calculated one from the Materials Project"}, "values": {"resistivity_300K_microohm_cm": 29, "resistivity_by_axis_300K_microohm_cm": {"a": 20, "b": 89, "c": 24}, "resistivity_rise_300K_percent_per_K": 0.35, "resistivity_77K_microohm_cm": 5.3, "resistivity_of_8nm_wire_along_best_of_three_axes_300K_microohm_cm": 35, "current_weighted_mean_free_path_300K_nm": 8.0, "drude_lifetime_300K_fs": 9.5, "electronic_thermal_conductivity_by_wiedemann_franz_300K_W_per_m_K": 25, "plasma_energy_eV": 4.2, "plasma_energy_by_axis_eV": {"a": 5.0, "b": 2.5, "c": 4.7}, "root_mean_square_fermi_speed_1e6_m_per_s": 0.71, "states_of_both_spins_at_fermi_level_per_eV_per_atom": 0.24, "electron_phonon_coupling_lambda": 0.46, "transport_electron_phonon_coupling": 0.45, "phonon_energy_below_which_half_of_the_transport_coupling_lies_meV": 13, "phonon_energy_below_which_half_of_the_resistivity_at_77K_lies_meV": 12}, "ground_state": {"method": "r²SCAN", "program": "our DFT code", "energy_above_hull_meV_per_atom": 0, "magnetic_order_without_4f_moments": "none"}, "notes_on_the_results": {"notes": ["In μΩ cm, the resistivity is 1207 times the transport coupling, λ_tr, over the square of the plasma energy in eV, times 0.97 for how fully 300 K excites the phonons, and times 0.97 for the rest: the current favours the states that scatter least, and the bands change within kT of the Fermi level. The rise with temperature and the value at 77 K are by Ziman's formula, which at 77 K lay 10 to 80% above the full Boltzmann equation in our tests.", "The wire is a square one along a, the best of three directions at right angles, whose walls scatter every electron diffusely. Wires in other directions may differ: in our two tests on cubic metals, they gave up to 7% more in NiAl, and about twice as much in ReO₃.", "The mean free path isn't scaled to the converged plasma energy, and its convergence with the mesh for the Fermi surface wasn't checked. With an eighth of the points on the mesh for the Fermi surface, the resistivity comes out 6% lower, and changes by up to 7% along single directions, and the wire's differs by 18%. That is usually mostly the coarser mesh's own error, and no error bar. The full mesh's density of states is within 3% of the converged one. The phonons' own mesh wasn't refined. The phonons were calculated directly at none of the wavevectors that would double the primitive cell, so an instability there could be missed."]}, "run_times": {"this_property": ["Our DFT code, r²SCAN single point, 2 runs (10 atoms): 41 s (60 k-points) and 64 s (560 k-points) on 4 vCPUs.", "Our DFT code, r²SCAN relaxation (10 atoms, 243 k-points, 3 steps): 24 s on 4 vCPUs (Intel Xeon 6975P-C).", "Our DFT code, r²SCAN DFPT electron–phonon coupling with its ground state, Boltzmann resistivity and Eliashberg equations (10 atoms, 243 k-points, 9-point q-mesh, 4,608-point fine k- and q-mesh): 2.5 h on 60 vCPUs (Intel Xeon).", "Together these used 153 vCPU-hours."]}}